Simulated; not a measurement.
{"formula": "AgAl3As2Te2", "space_group": "P-4m2", "property": "barrier to an ion's migration", "of": {"ion": "Ag", "charge": 1, "mechanism": "vacancy", "path": "the easiest"}, "method": {"name": "HSE06 in a supercell, on paths from nudged elastic bands in the learned potential PET-MAD", "program": "The DFT code, with UPET 0.3.1 and ASE 3.30 for the paths", "known_error": "In our tests on 21 barriers of charged defects in insulators, nearly all of them vacancies, HSE06 missed the measured one by 0.16 eV on average and was too low in 17, where r²SCAN missed by 0.13 eV."}, "notes": ["The barrier is the least energy, above the lowest form of one isolated vacancy, at which the hops that were found join into an endless path. The energy to make the vacancy, its binding to other defects, and zero-point motion are left out.", "The supercell has 64 atoms and repeats every 11.7 Å, with the crystal's lattice held. The vacancy is made by removing Ag⁺, against a uniform background charge, so no polaron goes with it. The lattice is r²SCAN+rVV10's, and HSE06's own could give another barrier. Nothing is added to HSE06 for the dispersion forces that the ground state's method has. The potential has no notion of charge, so its own energies may be those of another charge.", "The potential's own figures and the size corrections come from structures that the learned potential PET-MAD relaxed and DFT didn't. The potential was trained on r²SCAN, and has no notion of charge.", "Each energy has its own size correction, for the strain between the defect and its periodic copies, which the potential finds in a cell of 256 atoms.", "HSE06 samples the supercell's whole zone with one special k-point.", "The search follows a limited number of forms and hops, and can miss a lower path.", "Fixed settings of the search for hops, unless a run says otherwise: BFGS relaxes the defect's forms to 0.015 eV/Å or for 150 steps, whichever comes first. Each hop is first relaxed halfway along, in up to 5 of the roomiest ways past the atoms in between. Only hops that may bear on a barrier, and a few more, get a band, by one of those ways. Another way gets one only if its middle lies below that band's top, so a lower way can be missed. A band starts with 5 to 9 images between its ends, and has springs of 1 eV/Å² and the improved tangent. FIRE moves it to 0.3 eV/Å or for 25 steps, and then, with its top image climbing and looser limits for the others, to 0.04 eV/Å or for 80 steps. A band that passes a resting place is split there. A top image that hasn't settled is then moved on its own, by BFGS. A hop is given up if its ends relax to other places, if over 0.12 eV/Å is left on its top image, or if an atom jumps over 2.2 Å between images. In a larger cell BFGS relaxes each form and saddle to 0.01 eV/Å or for 110 steps, with a saddle kept from moving along its unstable mode, or along its band if none is found. It counts as lost there if its fastest atom's distance to one of its 4 nearest neighbours changes by over 0.3 Å. Any band still running 120 minutes into the search is stopped, and so is any relaxation at 180 minutes.", "Fixed settings of the denser bands in PET-MAD: up to 12 hops that still have no saddle, and may decide the easiest path or the barrier that was asked for, get such bands from two starts, and keep the lower. Those have 7 to 35 images between their ends, whatever number the run has set, and springs of 5 eV/Å². FIRE moves them whole for up to 250 steps, and only then do their top images climb, by BFGS. They are given up 220 minutes into the search, and in this potential the search's other two limits on time are 180 minutes longer than usual.", "Fixed settings of DFT's correction of a hop: it takes up to 10 quasi-Newton steps, which start from the potential's force constants and move no atom over 0.2 Å. They end once the next is predicted to change the energy by under 0.02 eV, or 0.06 after the last that is allowed, and that change is added. A saddle whose first forces reach 0.15 eV/Å (rms) is also tested by a step off it, if any step is left. HSE06 takes its own such steps after the semilocal functional's, from that one's geometry and force constants wherever it has settled the cell.", "The values leave out spin–orbit coupling.", "The remaining notes are on the crystal's structure and ground state.", "r²SCAN+rVV10 puts Cu's and Ag's filled d levels too high, so such a compound's gap is typically 0.6 to 1.1 eV too narrow, and can close."], "structure": {"cell": {"a": 4.123, "c": 12.369}, "sites": [["Ag", "1a", 0, 0, 0], ["Al", "1d", 0, 0, 0.5], ["Al", "2f", 0.5, 0.5, 0.2775], ["As", "2g", 0, 0.5, 0.3886], ["Te", "2g", 0, 0.5, 0.8522]], "relaxed_in": "r²SCAN+rVV10", "starting_structure": "a calculated one, made by putting other elements into a structure from the Materials Project or the Crystallography Open Database and relaxing it with the learned potential PET-OMat"}, "values": {"barrier_eV": 0.42, "path_crosses_the_crystal": "in the ab plane", "hops_calculated_in_DFT": [{"between": "two Ag sites", "length_Å": 4.12, "direction": "along a", "saddle_above_the_lowest_form_eV": 0.42}], "neighbours_of_the_moving_ion": {"at_the_limiting_saddle": "5 Te at 2.75 to 3.02 Å and 2 Al at 3.33 to 3.41 Å", "nearest_other_atom_there": "As at 3.97 Å", "nearest_Te_there_had_they_not_moved": "2.66 to 3.12 Å", "nearest_Te_when_it_is_on_its_lattice_site": "4 at 2.76 Å"}, "size_correction_in_the_barrier_eV": -0.02, "by_the_learned_potential_alone": {"barrier_eV": 0.45, "energies_along_the_limiting_hop_without_size_correction_eV": [0.0, 0.13, 0.37, 0.47, 0.47, 0.47, 0.37, 0.15, 0.0], "limiting_hop_bows_by_Å": 0.9}}, "ground_state": {"method": "r²SCAN+rVV10", "program": "dft", "energy_above_hull_meV_per_atom": 32, "magnetic_order": "none"}, "notes_on_the_results": {"notes": ["For comparison, r²SCAN+rVV10 by the DFT code puts the limiting saddle 0.39 eV above the same form of the vacancy, with the same correction for the cell's size, where HSE06 has 0.42. r²SCAN+rVV10's forces were already small for the vacancy, which it left as the potential had relaxed it.", "On the vacancy as the potential had relaxed it, HSE06 found forces of 0.10 eV/Å (rms), and took 1 step, which moved atoms by up to 0.07 Å. On the saddle as r²SCAN+rVV10 had relaxed it, HSE06 found forces of 0.08 eV/Å (rms), and took 1 step, which moved atoms by up to 0.03 Å.", "Of 2 candidate hops, the potential has a finished band for 1. Those with no finished band include one of 5.83 Å along ⟨110⟩, whose roughly relaxed middle lies at 0.92 eV.", "In the supercell the potential has 0.47 eV for the saddle that limits its own easiest path, and on the same structures, with no atom moved, a second potential, PET-OMat, has 0.38 eV."]}, "run_times": {"this_property": ["HSE06 single point, 5 runs: from 14 s (8 atoms, 36 k-points) to 78 s (63 atoms, 1 k-point, charged cell) on 16 vCPUs (AMD EPYC), summing to 5.0 min.", "r²SCAN+rVV10 single point, 4 runs: from 8 s (8 atoms, 36 k-points) to 41 s (63 atoms, 1 k-point, charged cell) on 4 vCPUs (AMD EPYC), summing to 1.9 min.", "The learned potential PET-MAD, relaxations and nudged elastic bands for a vacancy's hops, then single points of the smaller cell in PET-OMat (63 atoms, at least 1 path, minima and saddles relaxed again with 255 atoms): 89 s on 16 vCPUs (AMD EPYC).", "The learned potential PET-MAD, finite-difference Hessian to precondition DFT's steps, 2 runs (63 atoms): 57 to 58 s each on 4 vCPUs (AMD EPYC).", "Together these used 2.0 vCPU-hours."]}}